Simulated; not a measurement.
{"formula": "MgCd2ZnO4", "space_group": "Imma", "property": "self-trapping of a carrier as a small polaron", "of": {"carrier": "hole"}, "method": {"name": "r²SCAN supercell at one k-point, searched from several distortions in PBEsol, with the carrier's self-interaction avoided by taking its energy from an orbital of the distorted, neutral cell and its forces from a run with a twentieth of it, and corrected for the cell's size", "program": "VASP 6.6.1, with our DFT code for the permittivities, and pydefect 0.10.1 for the correction", "known_error": "In 34 cases in oxides and halides, of which only three were free holes, it agreed with measurement on whether a carrier traps itself."}, "notes": ["Only a few of the crystal's bonds and sites were distorted, so a trap elsewhere isn't ruled out.", "The remaining notes are on the crystal's structure and ground state.", "The gap of an oxide of Zn, Cd, In or tetravalent Sn in r²SCAN is often half the real one."], "caution": "Some of these results are doubtful; see the notes after them.", "values": {"trapping_energy_eV": 0.0}, "structure": {"cell": {"a": 6.327, "b": 6.345, "c": 8.975}, "sites": [["Mg", "4c", 0.25, 0.25, 0.25], ["Cd", "4a", 0, 0, 0], ["Cd", "4d", 0.25, 0.25, 0.75], ["Zn", "4b", 0, 0, 0.5], ["O", "8h", 0, 0.0206, 0.2577], ["O", "8i", 0.2314, 0.25, 0.4894]], "relaxed_in": "r²SCAN", "starting_structure": "a calculated one from the Alexandria database"}, "ground_state": {"method": "r²SCAN", "program": "our DFT code", "energy_above_hull_meV_per_atom": 77, "magnetic_order": "none"}, "notes_on_the_results": {"notes": ["The supercell has 96 atoms, and its images lie 11.0 Å apart. In that cell, at one mean-value k-point, away from Γ, VASP relaxed four starting distortions with PBEsol, and then with r²SCAN the lowest that stayed localised and the likeliest that didn't. In r²SCAN, at that k-point, the undistorted cell's highest filled orbital is 73% on O, 15% on Zn and 12% on Cd, counting only what lies within spheres about the atoms.", "No self-trapped hole was found. Held on a pair of O that were 2.89 Å apart, it costs 0.39 eV more than a free hole at the valence-band top, and is on the verge of spreading out. So the trapping energy is given as 0. A large polaron, wider than the cell, isn't ruled out.", "A starting distortion around a single atom was calculated for O, and for no other element. The valence-band top is mixed with Zn's 3d levels, which r²SCAN puts too high. That favours a free hole, so a hole that would trap itself may have been missed."]}, "run_times": {"this_property": ["Our DFT code, r²SCAN single point (16 atoms, 4×4×4 k-mesh): 14 s on 4 vCPUs (Intel Xeon Platinum 8488C).", "Our DFT code, r²SCAN DFPT Γ-point phonons, permittivity and Born charges with their ground state (16 atoms, 5×5×5 k-mesh, 7×7×7 k-mesh for the density and further k-points of its own for the field's response): 96 s on 16 vCPUs (AMD EPYC).", "pydefect, finite-size charge corrections, 6 runs: 1 to 3 s each on 4 vCPUs, summing to 13 s."]}}